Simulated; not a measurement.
{"material": "P4/mbm V₃B₂(100) on I4/mcm Ta₂B(001)", "family": "joints between two conductors", "design": {"substrate": "Ta2B", "film": "V3B2", "fit": 1}, "method": "One abrupt interface between two stoichiometric slabs in vacuum, at 0 K, with the film strained to the substrate. Indices are on the axes of each space group's standard setting. Each crystal was relaxed beforehand in r²SCAN+rVV10 in VASP. The learned potential PET-MAD ranked its faces and endings, and with D3 chose the arrangement, and but for magnetic metals and some other magnets set the film's thinning and inner displacements and each slab's far face, which DFT holds as they are. r²SCAN+rVV10 in our DFT code (PAW, 480 eV, dipole correction) relaxed up to 6 Å on each side of the interface, and the same atoms of each slab alone, for up to three pairs of endings. The values are those of the pair with the highest work of separation less the cost of its two cuts, which is the potential's less what the bare slabs gain in DFT.", "check_against_measurements": {"summary": "The works were compared with published values for 30 pairs. The 6 pairs of solid elements, whose values rest on estimated surface energies, were 0.27 J/m² off (root mean square), but the 24 of a metal on a carbide, nitride or boride, mostly measured as liquid drops and then raised by 28% (the median by which the solid metals' calculated surface energies exceed their liquids' measured surface tensions), were 1.3 J/m² too high on average, and their differences hardly beat predicting none (1.15 against 1.26 J/m²). The work functions of 41 faces, nearly all of elements, were 0.31 eV off, and 0.11 eV too low on average. Works between other compounds, and the distance, are unchecked. About a fifth of the library was added after this comparison: most of its magnets, ordered alloys and semimetals, every crystal of over 24 atoms, and those with Pr, Nd or a noble gas.", "properties": {"work of separation": {"bar": "missed, with an error in a change of 1.18 J/m², against a bar of 0.45 and 1.44 for predicting no change", "least_change_taken_as_resolved": "1.45 J/m²"}, "contact potential": {"bar": "missed, with an error in a change of 0.41 eV, against a bar of 0.30 and 0.82 for predicting no change", "least_change_taken_as_resolved": "0.45 eV"}}}, "warnings": ["Nothing tests whether the two crystals would react, or whether this interface could be grown. Other faces, endings or oxygen contents can give very different values."], "substrate": {"formula": "Ta2B", "space_group": "I4/mcm", "lattice_lengths_A": [5.768, 5.768, 4.861], "face": "(001)", "cells_in_the_ending": 1, "outer_planes_before_relaxing": "B, Ta₄ at 1.2 Å, B₂ at 2.4 Å", "bare_work_function_eV": 5.23}, "film": {"formula": "V3B2", "space_group": "P4/mbm", "lattice_lengths_A": [5.698, 5.698, 3.003], "face": "(100)", "cells_in_the_ending": 1, "outer_planes_before_relaxing": "V, B at 0.6 Å, V at 1.0 Å, V at 1.8 Å", "note": "The lattice lengths are the unstrained crystal's, and the bare levels the strained film's.", "bare_work_function_eV": 3.69}, "fit": "2 cells of V₃B₂(100) on 1 of Ta₂B(001), with [001] along [010], in 33.3 Å² and 70 atoms; the film is strained by +1.2% and −3.9% in the plane and +0.8% along its normal", "values": {"work_of_separation_J_per_m2": 5.78, "shortest_distance_across_A": 1.74, "contact_potential_eV": -1.55}, "standard_errors": {"work_of_separation_J_per_m2": 0.08, "contact_potential_eV": 0.39, "shortest_distance_across_A": 0.03}, "definitions": {"work_of_separation_J_per_m2": "The energy to part the interface into two relaxed slabs, with the film still strained.", "shortest_distance_across_A": "The shortest distance between an atom of the substrate and one of the film.", "contact_potential_eV": "The film's work function less the substrate's, on the bare faces that join.", "standard_errors": "Rough allowances for tied endings, a field in a slab, charge in r²SCAN's bands or a semimetal's gap on the k-mesh. They aren't statistical, and leave out the method's own error."}, "search": ["the learned potential PET-MAD, with D3's dispersion, relaxed 72 placings of 9 pairs of endings, and has a work of separation of 6.32 J/m² for this one", "Ta₂B ends, before relaxing and in one cell of its face, in B, Ta₄ at 1.2 Å, B₂ at 2.4 Å", "V₃B₂ ends, before relaxing and in one cell of its face, in V, B at 0.6 Å, V at 1.0 Å, V at 1.8 Å"], "other_endings": ["in the same DFT with Ta₂B ending in B₂, Ta₄ at 1.2 Å, B₂ at 2.4 Å and V₃B₂ ending in B, V at 0.4 Å, V at 1.2 Å, B at 1.6 Å, which ranks 0.17 J/m² behind: contact potential −0.77 eV and work of separation 5.63 J/m² (its joined cell's furthest atom, of B, moved 0.64 Å)", "in the same DFT with V₃B₂ ending in B, V at 0.4 Å, V at 1.2 Å, B at 1.6 Å, which ranks 0.39 J/m² behind: contact potential −0.52 eV and work of separation 5.40 J/m² (its joined cell's furthest atom, of B, moved 0.40 Å)", "another pair of endings ties with the first, in this ranking or in the potential's alone, so its values could have come first"], "bonding": "shortest distance across 1.74 Å (B–B, the film's atom first); contacts within 1.17 times their covalent radii and 0.7 Å of both atoms' shortest: B–B 3.0 per nm² at 1.74 Å, V–B 12.0 per nm² at 2.21–2.71 Å, V–Ta 24.0 per nm² at 2.31–2.98 Å, B–Ta 9.0 per nm² at 2.35–2.62 Å", "structure": {"cell_A": [[5.768, 0.0, 0.0], [0.0, 5.768, 0.0], [0.0, 0.0, 35.84]], "symbols": "B Ta Ta Ta Ta B B Ta Ta Ta Ta B B Ta Ta Ta Ta B B Ta Ta Ta Ta B B Ta Ta Ta Ta B B V V B V B V V B V B V V B V B V V B V B V V B V B V V B V B V V B V B V V B V", "substrate_atoms": 30, "positions_from_the_learned_potential_A": [[2.89, 2.88, 6.64], [1.9, 0.96, 7.28], [3.87, 4.8, 7.28], [4.81, 1.9, 7.28], [0.96, 3.87, 7.28], [0.0, 5.77, 8.53], [2.89, 2.88, 8.43], [4.78, 3.85, 9.7], [0.99, 1.92, 9.7], [1.92, 4.78, 9.7], [3.85, 0.98, 9.69], [2.89, 2.88, 10.99], [0.0, 5.77, 10.88], [1.92, 0.96, 12.14], [3.85, 4.81, 12.14], [4.81, 1.92, 12.14], [0.96, 3.85, 12.14], [0.01, 0.01, 13.39], [2.88, 2.88, 13.25], [4.83, 3.81, 14.52], [0.99, 1.92, 14.6], [1.95, 4.8, 14.55], [3.85, 0.99, 14.6], [2.87, 2.84, 15.9], [0.04, 0.02, 15.78], [1.77, 1.12, 17.19], [3.92, 4.73, 16.75], [4.67, 1.77, 17.21], [0.96, 3.86, 16.96], [2.9, 3.07, 17.96], [0.13, 3.03, 29.2], [4.45, 1.51, 28.94], [4.45, 4.33, 28.25], [0.13, 0.24, 27.81], [0.13, 2.44, 27.13], [0.13, 4.68, 26.58], [4.45, 0.57, 26.12], [4.45, 3.47, 25.34], [0.13, 1.8, 24.94], [0.13, 5.32, 24.31], [0.13, 3.07, 23.67], [4.45, 1.41, 23.28], [4.45, 4.29, 22.49], [0.12, 0.19, 22.09], [0.12, 2.43, 21.44], [0.12, 4.69, 20.83], [4.46, 0.62, 20.43], [4.45, 3.49, 19.58], [0.18, 1.79, 19.16], [0.01, 5.4, 18.64], [3.01, 3.03, 29.2], [1.57, 1.51, 28.94], [1.57, 4.33, 28.25], [3.01, 0.24, 27.81], [3.01, 2.44, 27.13], [3.01, 4.68, 26.58], [1.57, 0.57, 26.12], [1.57, 3.47, 25.34], [3.01, 1.8, 24.94], [3.01, 5.32, 24.31], [3.01, 3.07, 23.68], [1.57, 1.41, 23.29], [1.57, 4.29, 22.49], [3.01, 0.19, 22.1], [3.02, 2.44, 21.44], [3.02, 4.67, 20.86], [1.56, 0.59, 20.44], [1.56, 3.44, 19.7], [3.02, 1.8, 19.16], [2.91, 5.3, 18.74]], "relaxed_positions_A": [[2.89, 2.88, 6.64], [1.9, 0.96, 7.28], [3.87, 4.8, 7.28], [4.81, 1.9, 7.28], [0.96, 3.87, 7.28], [0.0, 5.77, 8.53], [2.89, 2.88, 8.43], [4.78, 3.85, 9.7], [0.99, 1.92, 9.7], [1.92, 4.78, 9.7], [3.85, 0.98, 9.69], [2.89, 2.88, 10.99], [0.0, 5.77, 10.88], [1.92, 0.96, 12.14], [3.85, 4.81, 12.14], [4.81, 1.92, 12.14], [0.96, 3.85, 12.14], [0.01, 0.01, 13.32], [2.88, 2.88, 13.31], [4.84, 3.83, 14.53], [0.97, 1.91, 14.59], [1.92, 4.81, 14.55], [3.87, 0.98, 14.6], [2.86, 2.83, 15.82], [0.05, 0.04, 15.93], [1.79, 1.13, 17.23], [3.9, 4.73, 16.76], [4.68, 1.81, 17.2], [1.0, 3.85, 16.97], [2.92, 3.08, 18.03], [0.12, 3.03, 29.25], [4.45, 1.51, 28.99], [4.45, 4.34, 28.3], [0.12, 0.24, 27.86], [0.12, 2.44, 27.18], [0.12, 4.68, 26.63], [4.45, 0.57, 26.17], [4.45, 3.48, 25.39], [0.12, 1.8, 24.99], [0.12, 5.32, 24.36], [0.12, 3.08, 23.72], [4.45, 1.41, 23.32], [4.45, 4.29, 22.53], [0.12, 0.19, 22.12], [0.12, 2.45, 21.47], [0.12, 4.69, 20.85], [4.46, 0.61, 20.45], [4.45, 3.5, 19.63], [0.17, 1.79, 19.18], [-0.01, 5.42, 18.62], [3.01, 3.03, 29.25], [1.56, 1.51, 28.99], [1.56, 4.34, 28.3], [3.01, 0.24, 27.86], [3.01, 2.44, 27.18], [3.01, 4.68, 26.63], [1.56, 0.57, 26.17], [1.56, 3.48, 25.39], [3.01, 1.8, 24.99], [3.01, 5.32, 24.36], [3.01, 3.08, 23.72], [1.56, 1.41, 23.33], [1.56, 4.3, 22.53], [3.01, 0.2, 22.13], [3.02, 2.44, 21.47], [3.02, 4.67, 20.9], [1.56, 0.58, 20.46], [1.56, 3.43, 19.73], [3.03, 1.79, 19.19], [2.9, 5.29, 18.77]], "largest_force_eV_per_A": 0.061}, "run_times": ["structure search with the learned potential PET-MAD and D3 (70 atoms): 253 s on 16 vCPUs (AMD EPYC).", "r²SCAN+rVV10 relaxation of a slab in our DFT code, 7 runs (30 to 70 atoms): 47 to 225 s each on 16 vCPUs (AMD EPYC, Intel Xeon).", "r²SCAN+rVV10 single point of a slab in our DFT code, 7 runs (30 to 70 atoms): 17 to 242 s each on 16 vCPUs (AMD EPYC, Intel Xeon)."]}